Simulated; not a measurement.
{"formula": "Y2Ni2B2CN", "space_group": "P4mm", "property": "electric field gradients and quadrupole couplings", "method": {"name": "r²SCAN", "program": "our DFT code", "known_error": "In our tests on 74 crystals, 83 quadrupole couplings of various elements lay typically 10% from the measured ones, and within 25% four times in five, though small ones can be far off."}, "notes": ["The gradients are for atoms at rest. Vzz is the tensor's principal value of largest size. A coupling is the size of eQVzz/h, for the isotope's tabulated quadrupole moment Q (Stone, IAEA, INDC(NDS)-0833, 2021). A site's number counts its element's sites in the structure's order.", "The gradient at Ni is less sure than the known error says. In our repeats of gradients over 0.3 × 10²¹ V/m² that passed our other checks, our DFT code's and VASP's sizes differed by over a quarter at 17 of 48 sites of Ni and 12 of 44 of Ir, against 4% of all others.", "At Y1, Y2, Ni, C and N, a coarser mesh of k-points may change the gradient by up to a quarter, or by 0.04 × 10²¹ V/m² where it is small."], "structure": {"cell": {"a": 3.52, "c": 7.551}, "sites": [["Y", "1a", 0, 0, 0], ["Y", "1b", 0.5, 0.5, 0.3304], ["Ni", "2c", 0.5, 0, 0.6712], ["B", "1a", 0, 0, 0.5159], ["B", "1b", 0.5, 0.5, 0.823], ["C", "1a", 0, 0, 0.3177], ["N", "1b", 0.5, 0.5, 0.015]], "relaxed_in": "r²SCAN", "starting_structure": "a calculated one from the Open Quantum Materials Database"}, "values": {"sites": {"Y1": {"Vzz_1e21_V_per_m2": -5.21, "asymmetry": 0.0}, "Y2": {"Vzz_1e21_V_per_m2": 6.99, "asymmetry": 0.0}, "Ni": {"Vzz_1e21_V_per_m2": 2.69, "asymmetry": 0.07, "isotope": "61Ni", "quadrupole_coupling_size_MHz": 10.5, "highest_NQR_line_MHz": 5.27}, "B1": {"Vzz_1e21_V_per_m2": -1.7, "asymmetry": 0.0, "Vzz_axis": "along c (towards a neighbouring C)", "isotope": "11B", "quadrupole_coupling_size_MHz": 1.67, "highest_NQR_line_MHz": 0.833}, "B2": {"Vzz_1e21_V_per_m2": -1.52, "asymmetry": 0.0, "Vzz_axis": "along c (towards a neighbouring N)", "isotope": "11B", "quadrupole_coupling_size_MHz": 1.5, "highest_NQR_line_MHz": 0.748}, "C": {"Vzz_1e21_V_per_m2": -1.71, "asymmetry": 0.0}, "N": {"Vzz_1e21_V_per_m2": -1.18, "asymmetry": 0.0, "isotope": "14N", "quadrupole_coupling_size_MHz": 0.582, "highest_NQR_line_MHz": 0.437}}}, "ground_state": {"method": "r²SCAN", "program": "our DFT code", "energy_above_hull_meV_per_atom": 3, "magnetic_order": "none"}, "notes_on_the_results": {"notes": ["By Löwdin's projections, B1's p orbital along the axis of Vzz holds 0.98 electrons, and the two across it 0.86 each on average; B2's p orbital along the axis of Vzz holds 0.90 electrons, and the two across it 0.85 each on average. These counts move charge from anions to cations, so they compare only between sites with like neighbours, and to about 0.03 electron. In our tests an imbalance of under 0.2 electron followed the gradient poorly."]}, "run_times": {"this_property": ["Our DFT code, r²SCAN single point with electric field gradients (8 atoms, 4,332 k-points): 17 s on 16 vCPUs (AMD EPYC).", "Our DFT code, r²SCAN single point with electric field gradients (8 atoms, 1,960 k-points): 34 s on 4 vCPUs (AMD EPYC).", "Our DFT code, r²SCAN single point (8 atoms, 968 k-points): 20 s on 4 vCPUs (AMD EPYC).", "Together these used 8.1 vCPU-minutes."]}}